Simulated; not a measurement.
{"formula": "NaNiPO4", "space_group": "Pnma", "property": "orbital make-up of the electronic states", "method": {"name": "r²SCAN+U (U = 2.4 eV on Ni), with Löwdin's projections of the states", "program": "our DFT code", "known_error": "In our tests on eleven compounds of Cr to Ni, VASP's U, which acts on other orbitals than our DFT code's, gave the d states 1 to 9 points more of the valence edge, in one made the lowest empty state another band's, and moved the d states' centre up by up to 0.4 eV and the anion's p down by up to 0.6 in the five where those were compared, while another choice of orbitals often changes a share by 10 to 60% of itself."}, "notes": ["Our DFT code projects the states on free atoms' orbitals, made orthogonal by Löwdin's method, and our own script averages over energy, so counts and shares are approximate.", "A shell's centre is the mean energy of the middle 80% of its filled states, over all its element's atoms, and its marks are the means around their 10% and 90% points. Its count includes its share of the bonds, so a formally empty shell has one too.", "What a shell has below the lowest energy that is counted, as in the 2s bands of N, O and F, is left out, so its count can be short.", "Energies are from the valence-band top, and states are counted down to −12 eV. A shell may have gaps between its marks, so its centre is a mean and needn't be a level. Weight in a distant band can pull a mark far out, and the centre too.", "The U lowers the filled states of the shell that it acts on and raises the empty ones, so these figures depend on its size.", "The shares of the highest filled and the lowest empty state are means over any states that are degenerate with them. Those within 0.3 eV can differ, since a flatter band nearby can outweigh that state.", "The rest of the states lies in shells that aren't named, such as most elements' outer s, or in no orbital, as between the atoms. Most metals' empty p shells aren't projected on, so their neighbours' counts and shares take in part of that weight.", "The remaining notes are on the crystal's structure and ground state.", "In our tests on oxides of divalent Mn or Ni, the gap in r²SCAN with a U was mostly too narrow, by up to 1.8 eV.", "r²SCAN+U can choose the wrong magnetic order, or give one to a crystal that really has none."], "values": {"filled_shells": {"Ni 3d": {"electrons_per_atom": 8.2, "centre_eV": -2.58, "lower_mark_eV": -5.1, "upper_mark_eV": -0.9}, "P 3p": {"electrons_per_atom": 1.1, "centre_eV": -5.21, "lower_mark_eV": -6.4, "upper_mark_eV": -2.6}, "O 2p": {"electrons_per_atom": 5.1, "centre_eV": -2.96, "lower_mark_eV": -6.4, "upper_mark_eV": -0.6}}, "shares_within_0.3_eV_of_the_valence_band_top_percent": {"O 2p": 75, "Ni 3d": 22, "the rest": 2}, "shares_within_0.3_eV_of_the_conduction_band_bottom_percent": {"Ni 3d": 89, "O 2p": 6, "P 3p": 1, "the rest": 4}, "shares_of_the_highest_filled_state_percent": {"O 2p": 82, "Ni 3d": 16, "the rest": 2}, "shares_of_the_lowest_empty_state_percent": {"Ni 3d": 90, "O 2p": 4, "P 3p": 2, "the rest": 4}}, "structure": {"cell": {"a": 8.819, "b": 6.682, "c": 4.984}, "sites": [["Na", "4c", 0.1466, 0.25, 0.477], ["Ni", "4a", 0, 0, 0], ["P", "4c", 0.3225, 0.25, 0.9678], ["O", "4c", 0.1449, 0.25, 0.9535], ["O", "4c", 0.382, 0.25, 0.261], ["O", "8d", 0.1224, 0.5631, 0.3218]], "relaxed_in": "r²SCAN+U (U = 2.4 eV on Ni)", "starting_structure": "a calculated one from the Materials Cloud three-dimensional crystals database, as copied in the data set Massive Atomic Diversity"}, "ground_state": {"method": "r²SCAN+U", "program": "our DFT code", "energy_above_hull_meV_per_atom": 0, "magnetic_order": "antiferromagnetic"}, "run_times": {"this_property": ["Our DFT code, r²SCAN+U single point with density of states (28 atoms, 60 k-points, 693-point k-mesh for the density of states, spin-polarised): 1.9 min on 16 vCPUs (AMD EPYC)."]}}